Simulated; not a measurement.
{"formula": "KMnP", "space_group": "P4/nmm", "property": "electric field gradients and quadrupole couplings", "method": {"name": "r²SCAN", "program": "dft", "known_error": "In our tests on 74 crystals, none a known magnet or with a U, 83 quadrupole couplings lay typically 10% from the measured ones, but small ones can be far off, and in four salts with nearly degenerate d orbitals Fe's Mössbauer splittings were mostly 1.6 to 3 times too large."}, "notes": ["The gradients are for atoms at rest. Vzz is the tensor's principal value of largest size. A coupling is the size of eQVzz/h, for the isotope's tabulated quadrupole moment Q (Stone, IAEA, INDC(NDS)-0833, 2021).", "The gradients are those of the magnetic state, whose order, uneven filling of the orbitals or slight distortion can give a site a gradient or an asymmetry that the structure's symmetry forbids. Where it makes a site's atoms differ, the largest is given. An NQR line leaves out the hyperfine field of that order, which would split it.", "The remaining notes are on the crystal's structure and ground state.", "r²SCAN can choose the wrong magnetic order, or give one to a crystal that really has none."], "caution": "The crystal's structure or ground state is in some doubt; see the notes after the results.", "values": {"sites": {"K": {"Vzz_1e21_V_per_m2": 0.121, "asymmetry": 0.0, "isotope": "39K", "quadrupole_coupling_size_MHz": 0.176, "highest_NQR_line_MHz": 0.088}, "Mn": {"Vzz_1e21_V_per_m2": 2.83, "asymmetry": 0.0, "Vzz_axis": "along c", "isotope": "55Mn", "quadrupole_coupling_size_MHz": 22.6, "highest_NQR_line_MHz": 6.79}, "P": {"Vzz_1e21_V_per_m2": -0.07, "asymmetry": 0.0}}}, "structure": {"origin_choice": 2, "cell": {"a": 4.215, "c": 7.688}, "sites": [["K", "2c", 0.25, 0.25, 0.3531], ["Mn", "2a", 0.75, 0.25, 0], ["P", "2c", 0.25, 0.25, 0.8256]], "relaxed_in": "r²SCAN", "starting_structure": "a measured one from the Crystallography Open Database"}, "ground_state": {"method": "r²SCAN", "program": "dft", "energy_above_hull_meV_per_atom": 0, "magnetic_order": "antiferromagnetic"}, "notes_on_the_results": {"notes": ["By Löwdin's projections, Mn's d orbitals hold 5.53 electrons, and dxy + dx²−y² − (dxz + dyz)/2 − dz² is +0.06, with z along the axis of Vzz. These counts move charge from anions to cations, so they compare only between sites with like neighbours, and to about 0.03 electron. A positive imbalance makes Vzz more positive, but uneven p orbitals, which aren't counted, often outweigh it.", "The remaining notes are on the crystal's structure and ground state.", "Without a U, the gap in r²SCAN of a compound with moments on an open d shell can be several times too narrow."]}, "run_times": {"this_property": ["r²SCAN single point with electric field gradients (12 atoms, 243 k-points, spin-polarised): 14 s on 4 vCPUs (AMD EPYC).", "r²SCAN single point (12 atoms, 243 k-points, spin-polarised): 26 s on 4 vCPUs (AMD EPYC).", "Together these used 2.7 vCPU-minutes."]}}